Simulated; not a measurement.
{"material": "amorphous Sb₂₆S₃₇Se₃₇", "nominal_atomic_percent": {"S": 37.0, "Sb": 26.0, "Se": 37.0}, "how_its_cells_were_made": "A learned potential (a NEP) cooled 6 melts of about 100 atoms (starting temperature 1200 K) at 0.7 K/ps, under 0.3 GPa, and another, PET-MAD, annealed them. VASP, in r²SCAN+rVV10 without spin, then relaxed each glass's atoms and volume at 0 K. The melts were cooled under a load, which was chosen to bring six trial glasses near their measured densities. So fast a quench leaves more disorder than a real glass has, and the composition may really crystallise or unmix.", "cell": "Number 1 of 6. One cell's values scatter about the glass's.", "atoms_in_the_cell": {"S": 37, "Sb": 26, "Se": 37}, "structure": {"method": "A learned potential's quench, last relaxed in r²SCAN+rVV10 by our DFT code.", "cubic_cell_side_angstrom": 14.137, "positions_angstrom": {"S": [[7.37, 10.55, 9.36], [12.64, 10.21, 7.43], [8.64, 4.76, 11.48], [8.75, 1.36, 3.96], [13.52, 9.92, 11.19], [13.98, 7.8, 1.72], [2.59, 1.43, 9.45], [13.99, 1.99, 0.18], [7.67, 4.48, 5.7], [3.88, 12.79, 11.47], [5.15, 6.35, 12.48], [13.99, 7.76, 13.82], [5.56, 12.45, 0.57], [8.73, 11.93, 4.04], [1.01, 0.32, 13.81], [7.36, 10.1, 1.19], [10.03, 1.47, 7.73], [12.34, 4.56, 1.14], [0.37, 13.78, 12.03], [11.65, 3.5, 4.55], [3.55, 9.27, 5.54], [13.35, 2.32, 9.06], [3.54, 10.41, 8.66], [2.35, 1.01, 5.88], [6.29, 0.52, 9.41], [5.64, 14.09, 3.87], [12.4, 6.77, 6.63], [10.7, 10.0, 7.98], [4.96, 0.27, 0.44], [5.89, 5.24, 5.2], [0.08, 11.19, 0.19], [4.89, 5.19, 1.62], [6.64, 1.45, 0.71], [1.25, 10.62, 10.86], [1.12, 11.72, 6.4], [1.15, 4.2, 7.11], [1.47, 7.7, 8.07]], "Sb": [[10.02, 14.1, 9.74], [0.02, 0.14, 8.13], [6.56, 0.25, 6.13], [11.18, 8.04, 9.5], [0.88, 2.44, 10.87], [1.64, 3.68, 0.84], [7.37, 8.25, 10.27], [12.38, 5.57, 3.42], [3.18, 5.52, 6.92], [6.58, 2.16, 3.18], [6.04, 11.93, 12.27], [0.0, 5.8, 8.55], [12.54, 12.01, 12.4], [4.44, 0.99, 11.03], [2.46, 10.45, 13.19], [5.7, 10.18, 7.48], [2.95, 12.84, 5.12], [13.35, 12.31, 4.98], [11.04, 6.26, 13.95], [13.51, 10.18, 2.28], [5.13, 7.45, 0.53], [0.81, 1.66, 4.09], [5.55, 4.18, 13.61], [10.3, 2.78, 2.62], [3.32, 8.26, 9.77], [6.7, 10.66, 3.55]], "Se": [[4.61, 12.99, 7.27], [5.54, 7.53, 8.39], [11.29, 1.51, 11.43], [4.4, 3.57, 5.61], [10.12, 8.92, 11.81], [13.06, 8.65, 5.8], [11.74, 13.38, 0.51], [8.64, 4.94, 0.11], [0.68, 13.41, 3.06], [0.82, 4.99, 3.76], [2.83, 2.09, 2.45], [8.27, 12.33, 6.16], [7.59, 1.14, 11.14], [3.26, 2.97, 13.06], [12.36, 12.84, 9.44], [3.63, 8.71, 3.47], [9.95, 11.24, 11.8], [1.8, 6.94, 4.49], [1.98, 7.85, 13.23], [8.75, 4.9, 2.58], [9.73, 1.91, 13.12], [2.68, 10.43, 2.29], [3.84, 4.83, 9.55], [7.38, 8.4, 4.72], [8.97, 7.02, 8.61], [10.94, 10.32, 1.71], [7.36, 3.78, 7.96], [9.71, 8.58, 4.94], [11.72, 5.65, 11.65], [1.82, 5.02, 10.64], [10.49, 8.25, 2.75], [12.61, 0.43, 6.04], [9.55, 13.91, 0.11], [7.0, 3.61, 10.86], [9.64, 3.54, 8.36], [7.69, 7.93, 0.88], [4.97, 9.56, 12.29]]}}, "density": {"method": "The volume that VASP's r²SCAN+rVV10 gave after the learned potential's quench.", "known_error": "It was about 4% under the measured density in 32 chalcogenide glasses and films.", "g_per_cm3": 4.27}, "thermal_conductivity": {"method": "Calculated by the harmonic theory of Allen and Feldman, in r²SCAN+rVV10 without spin, by our plane-wave PAW DFT code. That relaxed the cell's atoms again at its volume, to 0.003 eV/Å, and found its force constants by perturbation theory, at 300 eV and Γ. They were interpolated to 4×4×4 wavevectors. The long-ranged forces of the Born charges are left out in this cell, where the filled and empty levels at that k-point, which may be a defect's, lie within 0.5 eV, and the levels there are smeared by 0.05 eV. A mode's diffusivity sums its couplings to the others by the heat flux, and we gave that sum's delta function a Gaussian's standard deviation of 0.41 meV, which is four spacings of the lower half of the modes. The modes have Bose–Einstein statistics, and the structure is frozen at every temperature. Anharmonicity, the long free paths of sound waves, any electrons' heat and a film's interfaces are left out.", "known_error": "It usually reads low, and it failed its check on changes. For about 35 chalcogenide glasses and films at room temperature, it gave a median of about 0.75 of the measured value, and 0.6 to 1.15 for eight in ten. Most bulk selenides read about 0.7, as did Ge₂Sb₂Te₅, the best-measured film, while one laboratory's films and two Te-rich glasses mostly read high. It followed the changes among bulk Ge–Ga–Se glasses, but among like tellurides it did worse than assuming none. Other temperatures are unchecked, and many such glasses soften or crystallise below 600 K.", "cautions": ["Some of these results are doubtful; see the notes after them."], "at_300_k_w_per_m_k": 0.16, "along_x_y_and_z_at_300_k_w_per_m_k": [0.164, 0.161, 0.155], "by_temperature_w_per_m_k": {"100 K": 0.145, "150 K": 0.154, "200 K": 0.157, "250 K": 0.159, "300 K": 0.16, "400 K": 0.161, "500 K": 0.161, "600 K": 0.162}, "notes_on_the_results": {"cautions": ["In this cell, some interpolated modes away from Γ are imaginary, and are left out."]}}, "run_times": ["r²SCAN+rVV10 relaxation, perturbation theory and Allen–Feldman sums in our DFT code (100 atoms): 784 s on 16 vCPUs (AMD EPYC)."]}